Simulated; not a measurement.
{"formula": "Nb3MoTe8", "space_group": "Pm", "property": "band gap", "method": {"name": "HSE06, without phonons or spin–orbit coupling", "program": "dft", "known_error": "In our one test on a magnet of a 4d or 5d metal HSE06's gap was about 2 eV wider than the measured one, and in 44 magnetic insulators of 3d metals it missed by 0.7 eV on average."}, "notes": ["Whether the gap is direct is judged in the zone of the magnetic cell, which is twice as large as the crystal's primitive cell and folds its bands.", "Spin–orbit coupling, which is left out, may narrow or close this gap.", "In our tests on 257 tellurides, it took 0.2 eV off the gap in the median, and up to 0.6.", "HSE06 with spin–orbit coupling isn't set up here for magnets.", "An atomic sphere holds only a third to three quarters of a 4d or 5d ion's spin.", "The remaining notes are on the crystal's structure and ground state.", "r²SCAN+rVV10 can give a metal moments that are too large, or that the real one lacks, and can choose the wrong order."], "caution": "Some of these results are doubtful; see the notes after them.", "values": {"band_gap_eV": 0.16, "gap_type": "indirect", "least_direct_gap_eV": 0.2, "band_gap_with_spin_orbit_eV": null, "sizes_of_the_largest_moments_within_atomic_spheres_μB": {"Nb": 0.66, "Mo": 0.5}}, "structure": {"cell": {"a": 6.337, "b": 3.665, "c": 14.031, "beta": 98.65}, "sites": [["Nb", "1a", 0, 0, 0], ["Nb", "1a", 0.4893, 0, 0.4995], ["Nb", "1b", -0.0142, 0.5, 0.4998], ["Mo", "1b", 0.4744, 0.5, 1.0004], ["Te", "1a", 0.1101, 0, 0.3685], ["Te", "1a", 0.1981, 0, 0.6314], ["Te", "1a", 0.609, 0, 0.8756], ["Te", "1a", 0.6924, 0, 0.1253], ["Te", "1b", 0.1137, 0.5, 0.8673], ["Te", "1b", 0.2016, 0.5, 0.1336], ["Te", "1b", 0.6107, 0.5, 0.3671], ["Te", "1b", 0.6986, 0.5, 0.633]], "relaxed_in": "r²SCAN+rVV10", "starting_structure": "a guess, made by putting other elements into another crystal's structure, and relaxing or resizing it with learned potentials"}, "ground_state": {"method": "r²SCAN+rVV10", "program": "dft", "energy_above_hull_meV_per_atom": 10, "band_gap_eV": 0.0, "band_gap_with_spin_orbit_eV": 0.0, "magnetic_order": "antiferromagnetic"}, "notes_on_the_results": {"notes": ["HSE06 can hold up moments and open a false gap in a compound of a 4d or 5d metal that is really a metal, as many ruthenates and molybdates are."]}, "run_times": {"this_property": ["HSE06 single point with band energies, 2 runs (24 atoms, 24 k-points, spin-polarised): 2.2 min (bands at 5 k-points) and 3.4 min (bands at 10 k-points) on 32 vCPUs (AMD EPYC).", "PBEsol+U single point, 7 runs (24 atoms, 4 k-points, spin-polarised): 15 to 21 s each on 4 vCPUs (AMD EPYC), summing to 2.1 min.", "PBEsol+U search for the lowest filling of the orbitals (24 atoms, 4 k-points, spin-polarised, light settings): 3.5 min on 4 vCPUs (AMD EPYC).", "HSE06 single point (24 atoms, 24 k-points, spin-polarised): 80 s on 32 vCPUs (AMD EPYC).", "Together these used 4.1 vCPU-hours."]}}